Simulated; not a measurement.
{"formula": "NaCuZnF6", "space_group": "P-31c", "property": "band gap", "method": {"name": "HSE06, without phonons or spin–orbit coupling", "program": "dft", "known_error": "In our tests on 44 magnetic insulators of 3d metals, HSE06 missed the measured gap, mostly an edge of absorption, by 0.7 eV on average, and was usually too wide."}, "notes": ["The least direct gap is taken within one spin.", "HSE06's band edges were sought on its k-mesh, at points where the ground state's bands lie at or near their edges, and where its own levels pointed to a narrower gap. So a place that symmetry doesn't fix is usually taken from those bands, and is only rough.", "Excitations within a partly filled d shell can absorb light far below this gap.", "Coordinates of k are in the reciprocal axes of the conventional cell.", "The remaining notes are on the crystal's structure and ground state.", "r²SCAN can choose the wrong magnetic order, or give one to a crystal that really has none."], "caution": "The crystal's structure or ground state is in some doubt; see the notes after the results.", "values": {"band_gap_eV": 3.82, "gap_type": "between opposite spins", "valence_top_at": "near k = (0.66, −0.32, 0.15)", "conduction_bottom_at": "near k = (0.37, 0.21, 0.27)", "least_direct_gap_eV": 3.84, "least_direct_gap_at": "near k = (0.66, −0.32, 0.28)"}, "structure": {"cell": {"a": 5.174, "c": 9.628}, "sites": [["Na", "2b", 0, 0, 0], ["Cu", "2c", "1/3", "2/3", 0.25], ["Zn", "2d", "2/3", "1/3", 0.25], ["F", "12i", 0.0198, 0.3719, 0.1411]], "relaxed_in": "r²SCAN", "starting_structure": "a calculated one from the Alexandria database"}, "ground_state": {"method": "r²SCAN", "program": "dft", "energy_above_hull_meV_per_atom": 0, "band_gap_eV": 1.85, "magnetic_order": "ferromagnetic", "kind_of_order_is_decided_in_this_method": false}, "notes_on_the_results": {"notes": ["The valence top is in the majority spin, and the conduction bottom in the other.", "The remaining notes are on the crystal's structure and ground state.", "The magnetic order is undecided, since the lowest states are too close to rank with confidence."]}, "run_times": {"this_property": ["HSE06 single point with band energies (18 atoms, 48 k-points, bands at 6 k-points, spin-polarised): 57 s on 16 vCPUs (AMD EPYC)."]}}